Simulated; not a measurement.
{"fragment": "CO", "formula": "CO", "covered_by": "Br*, 7 in the cell, or 6.2 a nm²", "face": "Mo(110)", "about": "Part of a network of reactions for the thermal atomic layer deposition of Mo on itself. The slab was cut from the crystal at rev-vdW-DF2's lattice (a = 3.149 Å), and is 6.7 Å thick, with its lowest 50% of atoms held. In rev-vdW-DF2's tests of this slab with Cl, CO and an adatom, a finer k-mesh than the energies' moved an energy of adsorption by up to 0.03 eV (1.5%), a wider cell (where the site was the same) by 0.02 eV (0.8%), and more held layers by 0.02 eV (0.9%), where the percentages are of those energies' mean size. ", "method": "Plane-wave PAW DFT in our DFT code. rev-vdW-DF2 made the structures and vibrations, from starts that learned potentials proposed, and r²SCAN+rVV10, optB88-vdW and RPBE are single points on those structures. optB88-vdW is close kin to rev-vdW-DF2, so their agreement shows little. RPBE has no dispersion, so it binds large fragments too weakly, to the slab and to each other. A star marks what is adsorbed. Energies are electronic, with no zero-point energy unless they say so. PET-MAD ran with D3 dispersion. The slab is Mo64, with its lowest 32 atoms held, in a cell of 1.12 nm² by 22.5 Å, with a dipole correction. Its k-mesh is 2×2 shifted for structures and 3×3 for energies, which are extrapolated from a Gaussian smearing of 0.2 eV. Each energy had a search for lower electronic states. rev-vdW-DF2's also tested for a magnet, and the other methods have spin only where it found one. In a bond or a structure the slab's atoms are marked (s) and the layer's (l), and z is from the slab's highest atom under the layer alone. Atoms count as bonded within 1.22 times the sum of their covalent radii plus 0.1 Å, and hollows of different stacking aren't told apart. Wavenumbers are with the slab held still, so by the reduced mass the stretch of a bond to one of its atoms is too low, by up to about half where that atom is much the lighter. The layer is held still too, so the stretch of a heavy atom's bond to one of its light atoms can be several times too low. The layer's copies are spectators, and whatever the equation names is added to them. Every structure has that same count, which stay whole on the slab but are arranged anew, and its energy is taken against the layer alone, as its own search arranged it, which needn't be the lowest way. What is added can squeeze the spectators into the rest of a small cell, which can cost more than on a wide face at this coverage. Only a metal atom that is added, bare or in a complex, may bond to spectators, and not if one of its ligands is their like. Any other bond to one counts as another species, and so as another step. Whether such a layer would form, or last at a process's temperature, isn't tested here.", "the_layer_alone_in_rev-vdW-DF2": {"copies_by_their_bonds": {"Br to 3 Mo": 6, "Br to 4 Mo": 1}}, "known_errors": ["Against 9 binding energies of H, O and small molecules on Ru, Rh and Ir, derived from measurements, the mean absolute error was 0.33 eV (29% of the mean size) in rev-vdW-DF2, 0.49 (43%) in r²SCAN+rVV10, 0.33 (29%) in optB88-vdW and 0.29 (25%) in RPBE. In rev-vdW-DF2, all of them were too strong. RPBE's error is mostly that of NH₃ and two alkanes, which it binds too weakly or not at all. In rev-vdW-DF2, 7 differences between them of over 0.2 eV (0.61 on average) were 25% off, and 100% had the right sign. So rev-vdW-DF2 missed our pass mark (0.2 eV and 25%, with differences under 50% off and 85% right in sign). Trends between faces are barely tested. No measured case had a halogen, a precursor or a large ligand, or was on Mo or a compound.", "That check is of clean faces. Among spectators only two values were checked, water's binding among O on Ru and CO's barrier to burning among O on Rh (with 0.44 of a layer, against the measured 0.5), and the mean absolute error was 0.18 eV (20% of the mean size) in rev-vdW-DF2, 0.33 (37%) in r²SCAN+rVV10, 0.18 (21%) in optB88-vdW and 0.27 (30%) in RPBE. These are too few for a pass.", "A lower arrangement may exist. A fragment that is no step's reactant has seldom had such a start.", "Of 161 random states and tops on covered faces, a search twice as long from another seed found one lower by over 0.1 eV for 29 (18%), by 1.12 eV at most, and only a higher one for 25. It found one for 1 of the 2 that had none.", "In 14 random cases with no spin in the narrower cells, VASP's r²SCAN+rVV10 gave the saddles' heights over their two ends within 0.008 eV of this program's on average (1.0% of their mean size), and 0.04 eV at worst."], "search": "The learned potential PET-MAD relaxed 72 starts, and then 32 changes to the lowest. Another learned potential relaxed the lowest again. DFT relaxed 5 of the proposed structures.", "reaction": "CO(g) → CO*", "its_energy_eV": {"covered": {"rev-vdW-DF2": -1.89, "r²SCAN+rVV10": -2.01, "optB88-vdW": -1.86, "RPBE": -1.36, "range": "0.65 eV, 37% of their mean size (0.15 eV without RPBE)", "signs": "agree"}, "clean": {"rev-vdW-DF2": -1.97, "r²SCAN+rVV10": -2.17, "optB88-vdW": -1.91, "RPBE": -1.45}}, "rise_from_the_clean_face_eV": {"rev-vdW-DF2": 0.09, "r²SCAN+rVV10": 0.16, "optB88-vdW": 0.05, "RPBE": 0.09, "range": "0.11 eV, of values near zero (0.11 eV without RPBE)", "signs": "agree"}, "in_rev-vdW-DF2": {"bonded": "C to 1 Mo", "bonded_on_the_clean_face": "C to 2 Mo; O to 1 Mo", "bonds_to_the_slab_Å": {"C1–Mo(s)": [2.02]}, "own_bonds_Å": {"C1–O2": 1.18}, "bader_charge_e": -0.54, "bader_charges_e": {"C1": 0.57, "O2": -1.11}, "work_function_eV": {"the_layer_alone": 4.38, "with_it": 4.61}, "wavenumbers_cm-1": "67 80 330 391 406 1824", "to_the_nearest_spectators_Å": ["C1–Br(l) 3.75", "C1–Br(l) 3.76", "C1–Br(l) 3.84"], "structure_Å": "C1 0.00 0.00 1.70; O2 0.27 -0.20 2.82; Mo(s) -0.68 0.49 -0.13; Br(l) 0.05 -3.74 2.01; Br(l) 3.54 1.21 2.01; Br(l) 0.06 3.83 2.04"}, "run_times": ["a search for a fragment's layers with the learned potential PET-MAD (78 atoms): 1,186 s on 16 vCPUs (AMD EPYC).", "anneals by molecular dynamics, and relaxations with a learned potential, and not DFT (71 atoms): 87 s on one shared H100.", "relaxations with a learned potential, and not DFT, 2 runs (71 to 73 atoms): 1 to 2 s each on one shared H100.", "rev-vdW-DF2 relaxation of a slab in our DFT code, 9 runs (71 to 73 atoms): 37 to 692 s each on 16 vCPUs (AMD EPYC, Intel Xeon).", "rev-vdW-DF2 single point on a slab in our DFT code, with a search for lower electronic states, 3 runs (71 to 73 atoms): 21 to 389 s each on 16 vCPUs (AMD EPYC).", "a search for a fragment's poses with the learned potential PET-MAD (66 atoms): 71 s on 16 vCPUs (AMD EPYC).", "a search for a fragment's poses among spectators with the learned potential PET-MAD (73 atoms): 294 s on 16 vCPUs (AMD EPYC).", "r²SCAN+rVV10 single point on a slab in our DFT code, with a search for lower electronic states, 2 runs (71 to 73 atoms): 138 to 222 s each on 16 vCPUs (AMD EPYC, Intel Xeon).", "optB88-vdW single point on a slab in our DFT code, with a search for lower electronic states, 2 runs (71 to 73 atoms): 43 to 72 s each on 16 vCPUs (AMD EPYC, Intel Xeon).", "RPBE single point on a slab in our DFT code, with a search for lower electronic states, 2 runs (71 to 73 atoms): 32 to 74 s each on 16 vCPUs (AMD EPYC, Intel Xeon).", "rev-vdW-DF2 force constants of an adsorbate by finite differences in our DFT code (73 atoms): 444 s on 16 vCPUs (Intel Xeon)."]}